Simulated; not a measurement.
{"formula": "Sr4YTi5O15", "space_group": "C2/m", "property": "magnetic ground state among collinear orders", "method": {"name": "r²SCAN+U (U = 1.4 eV on Ti)", "program": "dft", "known_error": "On oxides and halides with a U in our tests, it told rightly whether a magnet has a net moment or is an antiferromagnet in 158 of 184, missed measured ordered moments by 0.3 μB on average, and gave an order to 10 of 11 that really have none. Its competing phases and elements may have used any of our builds. Put on one zero, their energies agreed within 0.13 meV per atom in nine of ten, but about one magnetic run in fifty ended in another state."}, "notes": ["The moments are spins alone, and a site's is that within a sphere whose radius is about 0.4 of its atom's shortest bond.", "A label such as Ti1 counts that element's sites, in the structure's order.", "The polarisation is averaged over about 0.1 eV."], "caution": "Some of these results are doubtful; see the notes after them.", "structure": {"cell": {"a": 16.529, "b": 5.524, "c": 6.758, "beta": 105.64}, "sites": [["Sr", "4i", 0.1986, 0, 0.8002], ["Sr", "4i", 0.3998, 0, 0.6012], ["Y", "2a", 0, 0, 0], ["Ti", "2c", 0, 0, 0.5], ["Ti", "4i", 0.1997, 0, 0.3025], ["Ti", "4i", 0.4006, 0, 0.0978], ["O", "2b", 0, 0.5, 0], ["O", "4f", 0.25, 0.25, 0.5], ["O", "4i", 0.1002, 0, 0.4051], ["O", "4i", 0.2985, 0, 0.1909], ["O", "8j", 0.0467, 0.2447, 0.7093], ["O", "8j", 0.1423, 0.2426, 0.1005]], "relaxed_in": "r²SCAN+U (U = 1.4 eV on Ti)", "starting_structure": "a guess, made by putting other elements into another crystal's structure, and relaxing or resizing it with learned potentials"}, "values": {"magnetic_order": "ferromagnetic", "kind_of_order_is_decided_in_this_method": false, "net_moment_μB_per_formula_unit": 0.92, "magnetisation_T": 0.036, "site_moments_μB": {"Ti1": 0.13, "Ti2": 0.15, "Ti3": 0.13}, "spin_polarisation_at_fermi_level_percent": 56, "list_of_orders": [{"order": "parallel spins (0.1 μB on Ti)", "energy_meV_per_magnetic_atom": -4.0}, {"order": "no moments", "energy_meV_per_magnetic_atom": 0}]}, "ground_state": {"method": "r²SCAN+U", "program": "dft", "energy_above_hull_meV_per_atom": 39}, "notes_on_the_results": {"notes": ["By their coarse meshes of k-points, the list's energies can be several meV off.", "The magnetic order is undecided, since the lowest states are too close to rank with confidence. One of them has no moments, and the values are for another. The pairs that O bridges at over 140° are Ti–O–Ti at 3.86 to 3.93 Å (173 to 180°).", "This is the lowest state found from eight collinear starts. The list's distances and energies, per Ti, are from rougher runs with fewer k-points, on the structure relaxed from parallel spins. With the two compared states relaxed and with the full k-points, the best other state lies 1.7 meV per Ti higher.", "The electrons with a U may settle in several states, and this is the lowest that a search found in this cell.", "The ground state's Fermi level lies about 0.5 eV above a gap of about 2.5 eV, with 1 electron between them for every 25 atoms. A functional without exact exchange, or a high symmetry, can spread out a carrier that the real crystal traps. It isn't a half-metal: the minority spin has a gap of 2.92 eV, but the Fermi level lies 0.10 eV above it.", "The crystal comes out as a metal with its U, which suits insulators: a U favours moments, and an order of charges or orbitals that would open a gap can be missed."]}}